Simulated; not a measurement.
{"formula": "ZrCoIrSn", "space_group": "F-43m", "property": "plasma frequency and Fermi velocity", "method": {"name": "r²SCAN", "program": "The DFT code and BoltzTraP2 26.3.1", "known_error": "In our tests on 28 metals, its plasma frequencies missed the measured ones by 13% in the median and were mostly too high, most of all in the magnets Fe and FeSn, at 1.7 and 2.6 times the measured."}, "notes": ["BoltzTraP2 interpolated the bands from 256 irreducible k-points. The sums over the Fermi surface are at 300 K, without spin–orbit coupling. The plasma frequency is Drude's, unscreened. All electrons are taken to have one mean free path λ, which isn't calculated. Correlations that make electrons heavier are left out.", "These are the figures of the magnetic order that is given, and can change much with that order.", "The remaining notes are on the crystal's structure and ground state.", "r²SCAN puts the magnetic metals Cr, Fe and Co too low in energy beside many of their compounds, so one that has been made can seem unstable, most of all where that element is among its competing phases.", "r²SCAN can give a metal moments that are too large, or that the real one lacks, and can choose the wrong order."], "caution": "Some of these results are doubtful; see the notes after them.", "structure": {"cell": {"a": 6.435}, "sites": [["Zr", "4a", 0, 0, 0], ["Co", "4c", 0.25, 0.25, 0.25], ["Ir", "4d", 0.75, 0.75, 0.75], ["Sn", "4b", 0.5, 0.5, 0.5]], "relaxed_in": "r²SCAN", "starting_structure": "a calculated one from the Open Quantum Materials Database"}, "values": {"plasma_frequency_eV": 0.3, "rms_fermi_velocity_1e5_m_per_s": 1.62, "resistivity_times_mean_free_path_1e-16_ohm_m2": 985, "spin_polarisation_of_current_percent": 100}, "ground_state": {"method": "r²SCAN", "program": "dft", "energy_above_hull_meV_per_atom": 35, "magnetic_order": "ferromagnetic"}, "notes_on_the_results": {"notes": ["The mean plasma frequency is 0.30 eV for the majority spin and 0.00 eV for the minority spin, which add in squares. In these sums the two spins have 0.02 and 0.00 states per eV and atom. With one relaxation time, the current's spin polarisation is 100%, in favour of the majority spin.", "In this method it has few carriers, whose number rests on a slight overlap of the bands, so these figures are only rough."]}, "run_times": {"this_property": ["r²SCAN single point with band energies, 5 runs (4 atoms, 8×8×8 k-mesh, spin-polarised): from 25 s (bands at 47 k-points) to 54 s (bands at 320 k-points) on 4 vCPUs (Intel Xeon), summing to 3.3 min.", "BoltzTraP2, band interpolation and Boltzmann transport, 3 runs (4 atoms, 4 bands): from 4 s (120 irreducible k-points) to 5 s (47 irreducible k-points) on 4 vCPUs (AMD EPYC), summing to 13 s.", "Together these used 14 vCPU-minutes."]}}